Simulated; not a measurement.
{"formula": "PtBi3", "space_group": "Im-3", "property": "orbital make-up of the electronic states", "method": {"name": "r²SCAN+rVV10, with Löwdin's projections of the states", "program": "our DFT code", "known_error": "In our tests on 61 crystals, our DFT code and VASP agreed within 0.05 eV on a centre and 1 point on a share nine times in ten, but another choice of orbitals often changes a share by 10 to 60% of itself, and typically moves a centre by 0.1 eV, or by 0.3 for an early metal's d and 0.7 for a metal's p."}, "notes": ["Our DFT code projects the states on free atoms' orbitals, made orthogonal by Löwdin's method, and our own script averages over energy, so counts and shares are approximate.", "A shell's centre is the mean energy of the middle 80% of its filled states, over all its element's atoms, and its marks are the means around their 10% and 90% points. Its count includes its share of the bonds, so a formally empty shell has one too.", "Energies are from the Fermi level, and states are counted down to −12 eV, or −17 for Bi 6s and Bi 6p. A shell may have gaps between its marks, so its centre is a mean and needn't be a level. Weight in a distant band can pull a mark far out, and the centre too.", "Densities of states are of both spins, and are converged to about 5%, except beside narrow peaks and in dips. Those at the Fermi level are averaged over about 0.1 eV, so beside a steep edge they take in its tail.", "The rest of the states lies in shells that aren't named, such as most elements' outer s, or in no orbital, as between the atoms. Most metals' empty p shells aren't projected on, so their neighbours' counts and shares take in part of that weight.", "These states are calculated without spin–orbit coupling, which would split Bi 6p and Pt 5d."], "values": {"filled_shells": {"Pt 5d": {"electrons_per_atom": 9.0, "centre_eV": -3.79, "lower_mark_eV": -5.1, "upper_mark_eV": -2.2}, "Bi 6s": {"electrons_per_atom": 1.9, "centre_eV": -11.18, "lower_mark_eV": -12.8, "upper_mark_eV": -6.3}, "Bi 6p": {"electrons_per_atom": 3.1, "centre_eV": -3.14, "lower_mark_eV": -6.7, "upper_mark_eV": -0.9}}, "states_at_the_fermi_level_per_eV_per_atom": 0.54, "mean_states_per_eV_per_atom_in_ranges_from_the_fermi_level": {"−1.5 to 0 eV": 0.42, "−0.3 to 0 eV": 0.48, "0 to 0.3 eV": 0.49, "0 to 1.5 eV": 0.44}, "shares_at_the_fermi_level_percent": {"Bi 6p": 64, "Pt 5d": 18, "Bi 6s": 12, "the rest": 5}, "states_at_the_fermi_level_per_eV_per_atom_of_its_element": {"Pt 5d": 0.4, "Bi 6s": 0.088, "Bi 6p": 0.46}}, "structure": {"cell": {"a": 9.854}, "sites": [["Pt", "8c", 0.25, 0.25, 0.25], ["Bi", "24g", 0, 0.1567, 0.3381]], "relaxed_in": "r²SCAN+rVV10", "starting_structure": "a calculated one, made by putting other elements into a structure from the Materials Project or the Crystallography Open Database and relaxing it with the learned potential PET-OMat"}, "ground_state": {"method": "r²SCAN+rVV10", "program": "our DFT code", "energy_above_hull_meV_per_atom": 56, "magnetic_order": "none"}, "notes_on_the_results": {"notes": ["Within 1.5 eV of the Fermi level the density of states, per eV and atom and averaged over about 0.1 eV, is highest (0.66) at −1.10 eV. Within 1.5 eV of the Fermi level it is lowest (0.11) at −0.65 eV."]}, "run_times": {"this_property": ["Our DFT code, r²SCAN+rVV10 single point with density of states (16 atoms, 5×5×5 k-mesh, 10×10×10 k-mesh for the density of states): 33 s on 16 vCPUs (AMD EPYC)."]}}